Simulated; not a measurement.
{"formula": "MgZnSeS", "space_group": "P3m1", "property": "point defect", "of": {"defect": "F on Se's site"}, "method": {"name": "r²SCAN supercell at one k-point, searched from several starting structures in PBEsol, corrected for its size, and set against HSE06's band edges", "program": "VASP 6.6.1, with our DFT code for the band edges and the permittivity, and pydefect 0.10.1 for the correction"}, "notes": ["Charges from +1 to −1 were calculated, in a supercell of 48 atoms whose images lie 10.4 Å apart. There, at one mean-value k-point, away from Γ, VASP relaxed twelve defect structures with PBEsol, and then, with r²SCAN, the best at each charge that the defect held. A relaxation stops, often at its first step in the second functional, once it is predicted to gain under 4 meV more in the first or 8 meV in the second, and that gain is counted. One that runs out of steps may have up to 50 meV left. The size correction (after Kumagai and Oba) uses a static permittivity of 7.8 to 8.2 by axis.", "The remaining notes are on the crystal's structure and ground state.", "The gap in r²SCAN is typically 20 to 30% too narrow, by our tests."], "caution": "Some of these results are doubtful; see the notes after them.", "values": {"host_band_gap_eV": 2.86, "stable_charges": [1, 0], "further_charges_may_be_stable": true, "transition_levels": [{"charges": "+1/0", "above_valence_band_eV": null, "below_conduction_band_eV": null}], "formation_energy_with_fermi_level_at_valence_band_top_eV": {"+1": -1.21, "0": null, "-1": 4.29}, "formation_energy_with_fermi_level_in_mid_gap_eV": 0.22, "growth_for_these_energies": {"favours_the_defect": "most", "chemical_potentials_from_elements_at_0_K_eV": {"F": -5.06, "Se": -1.7}, "in_equilibrium_with": ["the phases into which the crystal would decompose, in its place", "elemental Zn", "solid MgS from the Materials Project", "solid ZnSe from the Materials Project", "solid MgF₂ from the Materials Project", "solid ZnS from the Materials Project"]}, "unpaired_electrons": {"+1": 0, "0": 1}}, "structure": {"cell": {"a": 3.995, "c": 6.586}, "sites": [["Mg", "1a", 0, 0, 0], ["Zn", "1b", "1/3", "2/3", 0.4793], ["Se", "1b", "1/3", "2/3", 0.8512], ["S", "1a", 0, 0, 0.3727]], "relaxed_in": "r²SCAN", "starting_structure": "a calculated one from the Open Quantum Materials Database"}, "ground_state": {"method": "r²SCAN", "program": "our DFT code", "energy_above_hull_meV_per_atom": 86, "magnetic_order": "none"}, "notes_on_the_results": {"notes": ["Aligned by the mean electrostatic potential, HSE06's valence-band top lies 0.37 eV below r²SCAN's, and its conduction-band bottom 0.18 eV above r²SCAN's, whose gap is 2.32 eV with the supercell's settings. Unless it is said below, a deep level stays put while those edges move, so its depth changes by that edge's shift.", "It isn't known whether the defect can turn negative.", "At a charge of +1, it has 3 Mg at 2.05 Å, where Se had 1 Zn at 2.45 Å and 3 Mg at 2.51 Å (of which 1 Zn is now 4.03 Å away), and lies 0.8 Å off the site, and one Zn atom has moved 0.8 Å away from the defect's site. At a charge of 0 the defect has the localised electron. 47% of its orbital is on one Zn, with 32% in all on three S nearby. The Zn's 3 bonds to S, of 2.32 Å, lengthen by 0.18 Å. The Zn moves 0.88 Å out of the plane of those three.", "At a charge of −1 it or the atoms near it can rearrange, but the best such structure that was found misses being stable by 0.07 eV where it comes nearest: it has 3 Mg at 2.00 to 2.03 Å, where Se had 1 Zn at 2.45 Å and 3 Mg at 2.51 Å (of which 1 Zn is now 3.05 Å away), and lies 1.3 Å off the site, and one Zn atom has moved 0.7 Å towards the defect's site.", "These energies put the crystal 86 meV per atom above its competing phases of other formulas, so it is taken as level with them, which narrows the chemical potentials' range or fixes them.", "The following capture's numbers are only for information, and aren't settled, since the energy of one of its two charges isn't. At a charge of 0 the defect can capture a hole from the valence-band top, which frees 2.57 eV. The atoms then move, by 7.4 amu^½ Å in mass-weighted distance, and give 1.27 eV to phonons, so the emission peaks at 1.30 eV. Of that relaxation, 0.18 eV is the correction for the cell's size, mostly for the ions' polarisation beyond it. The motion and its forces are only those within the cell. By the forces that set off that motion, the phonons' mean energy is 23 meV, and so the Huang–Rhys factor is 54. That makes the band 0.41 eV wide at half its height in the cold, and 0.62 eV at 300 K. The two states' parabolas cross 0.33 eV up, which is the classical barrier to capture without light. Any error in HSE06's gap passes into these energies.", "At a charge of 0 the electron is loosely trapped. In our tests such ones came out up to 1.1 eV deeper than in HSE06, so that charge's energy and levels aren't settled.", "These numbers aren't settled, and are only for information. With the Fermi level at the valence-band top, the formation energy came out at 1.36 eV at a charge of 0. A localised carrier's energy is from an orbital of the distorted cell without it, and moves with its band edge from r²SCAN to HSE06. Counted from the valence-band top, the runs put the level (+1/0) at 2.57 eV.", "F₂ is taken as no richer than at 1000 K and 1 bar, and all else is at 0 K. With the Fermi level less than 1.21 eV above the valence-band top its energy is below zero, so it would form until it had pushed the Fermi level back. No growth is in equilibrium with so unstable a crystal. Its own atoms' chemical potentials are on average 0.09 eV higher than those that are used, and one element's may be many times that, which would shift the formation energies, but not the levels.", "Only the nearest neighbours are listed, so longer bonds may be left out. HSE06 often makes so wide a gap too narrow, by a few tenths of an eV or, in the widest, by over 2 eV, so levels may lie further from one edge or both than is given, and one just inside the true gap may be missed. The edges' error also passes into the formation energies of charged states, and of those with a shallow or localised carrier."], "on_the_method": {"known_error": "Twenty donors' levels were 0.15 eV from measured ones on average, but the seven deeper than 0.1 eV were 0.4 off and the worst 1.4; formation energies were 0.5 eV off for Schottky and Frenkel pairs, nearly all in halides, and a like calculation of neutral oxygen vacancies was 0.8 eV off."}}, "run_times": {"this_property": ["Our DFT code, r²SCAN single point (4 atoms, 144 k-points): 6 s on 4 vCPUs (AMD EPYC).", "Our DFT code, HSE06 single point (4 atoms, 144 k-points): 11 s on 16 vCPUs (AMD EPYC).", "Our DFT code, r²SCAN single point with band energies (4 atoms, 243 k-points, bands at 4 k-points): 6 s on 4 vCPUs (AMD EPYC).", "Our DFT code, r²SCAN DFPT Γ-point phonons, permittivity and Born charges with their ground state (4 atoms, 196 k-points, further k-points of its own for the field's response): 20 s on 4 vCPUs (AMD EPYC).", "pydefect, finite-size charge corrections, 14 runs: 2 to 3 s each on 4 vCPUs (AMD EPYC), summing to 35 s.", "Its runs, timed or not, include those on the perfect crystal, and any on an element, but not those behind its hull of competing phases."]}}